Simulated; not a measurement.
{"formula": "Sr3CuGe2", "space_group": "Pnma", "property": "orbital make-up of the electronic states", "method": {"name": "r²SCAN, with Löwdin's projections of the states", "program": "our DFT code", "known_error": "In our tests on 61 crystals, our DFT code and VASP agreed within 0.05 eV on a centre and 1 point on a share nine times in ten, but another choice of orbitals often changes a share by 10 to 60% of itself, and typically moves a centre by 0.1 eV, or by 0.3 for an early metal's d and 0.7 for a metal's p."}, "notes": ["Our DFT code projects the states on free atoms' orbitals, made orthogonal by Löwdin's method, and our own script averages over energy, so counts and shares are approximate.", "A shell's centre is the mean energy of the middle 80% of its filled states, over all its element's atoms, and its marks are the means around their 10% and 90% points. Its count includes its share of the bonds, so a formally empty shell has one too.", "Energies are from the Fermi level, and states are counted down to −12 eV, or −17 for Ge 4s and Ge 4p. A shell may have gaps between its marks, so its centre is a mean and needn't be a level. Weight in a distant band can pull a mark far out, and the centre too.", "Densities of states are of both spins, and are converged to about 5%, except beside narrow peaks and in dips. Those at the Fermi level are averaged over about 0.1 eV, so beside a steep edge they take in its tail.", "The rest of the states lies in shells that aren't named, such as most elements' outer s, or in no orbital, as between the atoms. Most metals' empty p shells aren't projected on, so their neighbours' counts and shares take in part of that weight.", "The empty d shell of Sr is projected on for the shares, and not for the counts.", "The d shell of Sr is wide enough to take in part of the neighbours' states, so its weight at the Fermi level can be too high."], "structure": {"cell": {"a": 12.519, "b": 4.317, "c": 12.893}, "sites": [["Sr", "4c", 0.0599, 0.25, 0.1254], ["Sr", "4c", 0.2051, 0.25, 0.8021], ["Sr", "4c", 0.3846, 0.25, 0.0548], ["Cu", "4c", 0.1308, 0.25, 0.3705], ["Ge", "4c", 0.2982, 0.25, 0.4824], ["Ge", "4c", 0.4631, 0.25, 0.8162]], "relaxed_in": "r²SCAN", "starting_structure": "a calculated one from the Alexandria database"}, "values": {"filled_shells": {"Cu 3d": {"electrons_per_atom": 9.8, "centre_eV": -2.77, "lower_mark_eV": -3.0, "upper_mark_eV": -2.2}, "Ge 4s": {"electrons_per_atom": 1.7, "centre_eV": -7.68, "lower_mark_eV": -8.2, "upper_mark_eV": -5.1}, "Ge 4p": {"electrons_per_atom": 4.0, "centre_eV": -1.18, "lower_mark_eV": -3.1, "upper_mark_eV": -0.2}}, "states_at_the_fermi_level_per_eV_per_atom": 0.59, "mean_states_per_eV_per_atom_in_ranges_from_the_fermi_level": {"−1.5 to 0 eV": 0.81, "−0.3 to 0 eV": 1.05, "0 to 0.3 eV": 0.27, "0 to 1.5 eV": 0.39}, "shares_at_the_fermi_level_percent": {"Ge 4p": 60, "Sr 4d": 27, "Cu 3d": 7, "Ge 4s": 1, "the rest": 6}, "states_at_the_fermi_level_per_eV_per_atom_of_its_element": {"Sr 4d": 0.31, "Cu 3d": 0.24, "Ge 4s": 0.01, "Ge 4p": 1.06}}, "ground_state": {"method": "r²SCAN", "program": "our DFT code", "energy_above_hull_meV_per_atom": 46, "magnetic_order": "none"}, "notes_on_the_results": {"notes": ["Within 1.5 eV of the Fermi level the density of states, per eV and atom and averaged over about 0.1 eV, is highest (1.20) at −0.25 eV. It stays above half of that from −1.03 to −0.03 eV. Within 1.5 eV of the Fermi level it is lowest (0.13) at +0.40 eV."]}, "run_times": {"this_property": ["Our DFT code, r²SCAN single point with density of states, 2 runs (24 atoms, 72 k-points, 450-point k-mesh for the density of states): 62 s to 2.8 min each on 16 vCPUs.", "Of these, the runs added for the analysis of the shells (methods run: r²SCAN) used 45 vCPU-minutes.", "Of these, the runs added for the analysis of the Fermi level (methods run: r²SCAN) used 17 vCPU-minutes.", "A calculation may also rest on runs that weren't added for it."]}}